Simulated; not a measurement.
{"formula": "Fe9Ti7O24", "space_group": "P1", "property": "magnetic ground state among collinear orders", "method": {"name": "r²SCAN+U (U = 2.5 eV on Fe and 1.4 eV on Ti)", "program": "dft", "known_error": "On oxides and halides with a U in our tests, it told rightly whether a magnet has a net moment or is an antiferromagnet in 158 of 184, missed measured ordered moments by 0.3 μB on average, and gave an order to 10 of 11 that really have none. Its competing phases and elements may have used any of our builds. Put on one zero, their energies agreed within 0.13 meV per atom in nine of ten, but about one magnetic run in fifty ended in another state."}, "notes": ["The moments are spins alone, and a site's is that within a sphere whose radius is about 0.4 of its atom's shortest bond.", "A label such as Fe1 counts that element's sites, in the structure's order.", "In our tests on oxides, the gap in r²SCAN with a U missed measured ones by 0.5 eV on average, and was about as often too wide as too narrow."], "caution": "Some of these results are doubtful; see the notes after them.", "values": {"magnetic_order": "ferrimagnetic", "kind_of_order_is_decided_in_this_method": false, "net_moment_μB_per_formula_unit": 28.0, "magnetisation_T": 0.77, "site_moments_μB": {"Fe1": -3.87, "Fe2": 3.93, "Fe3": 3.44, "Fe4": 3.42, "Fe5": 3.41, "Fe6": 3.4, "Fe7": 3.44, "Fe8": 3.42, "Fe9": 3.42, "Ti1": 0.06, "Ti2": 0.06, "Ti3": 0.05, "Ti4": 0.06, "Ti5": 0.06, "Ti6": 0.05, "Ti7": 0.06, "O1": 0.05, "O2": -0.03, "O3": 0.04, "O4": 0.11, "O5": 0.11, "O6": 0.04, "O7": -0.07, "O8": 0.04, "O9": 0.05, "O10": 0.05, "O11": 0.04, "O12": 0.05, "O13": 0.05, "O14": 0.05, "O15": 0.04, "O16": 0.04, "O18": 0.04, "O19": 0.08, "O20": 0.08, "O21": 0.05, "O23": 0.06}, "list_of_orders": [{"order": "spins opposed in all of the Fe1–Fe7 pairs at 2.94 Å, none of the Fe5–Fe8 pairs at 2.97 Å, all of the Fe3–Fe4 pairs at 3.02 Å, none of the Fe6–Fe7 pairs at 3.02 Å, all of the Fe1–Fe6 pairs at 3.74 Å, all of the Fe1–Fe2 pairs at 3.76 Å and all of the Fe1–Fe4 pairs at 3.78 Å", "energy_meV_per_magnetic_atom": -31}, {"order": "the ground state's order (spins opposed in all of the Fe1–Fe7 pairs at 2.94 Å, none of the Fe5–Fe8 pairs at 2.97 Å, none of the Fe3–Fe4 pairs at 3.02 Å, none of the Fe6–Fe7 pairs at 3.02 Å, all of the Fe1–Fe6 pairs at 3.74 Å, all of the Fe1–Fe2 pairs at 3.76 Å and all of the Fe1–Fe4 pairs at 3.78 Å)", "energy_meV_per_magnetic_atom": -31}, {"order": "spins opposed in all of the Fe1–Fe7 pairs at 2.94 Å, all of the Fe5–Fe8 pairs at 2.97 Å, all of the Fe3–Fe4 pairs at 3.02 Å, none of the Fe6–Fe7 pairs at 3.02 Å, all of the Fe1–Fe6 pairs at 3.74 Å, all of the Fe1–Fe2 pairs at 3.76 Å and all of the Fe1–Fe4 pairs at 3.78 Å", "energy_meV_per_magnetic_atom": -31}, {"order": "parallel spins", "energy_meV_per_magnetic_atom": 0}]}, "structure": {"cell": {"a": 7.497, "b": 7.541, "c": 8.828, "alpha": 67.05, "beta": 67.07, "gamma": 85.36}, "sites": [["Fe", "1a", 0, 0, 0], ["Fe", "1a", -0.0029, 0.4945, 1.0064], ["Fe", "1a", 0.1786, 0.1866, 0.2116], ["Fe", "1a", 0.2516, 0.2485, 0.5006], ["Fe", "1a", 0.4335, 0.9304, 0.7158], ["Fe", "1a", 0.4955, 0.0006, 0.002], ["Fe", "1a", 0.6861, 0.6862, 0.2099], ["Fe", "1a", 0.7466, 0.7494, 0.5098], ["Fe", "1a", 0.936, 0.4254, 0.7182], ["Ti", "1a", 0.1777, 0.6939, 0.213], ["Ti", "1a", 0.246, 0.7449, 0.5044], ["Ti", "1a", 0.4377, 0.4327, 0.7146], ["Ti", "1a", 0.4951, 0.4988, 0.0085], ["Ti", "1a", 0.6864, 0.1817, 0.2105], ["Ti", "1a", 0.7471, 0.2473, 0.5038], ["Ti", "1a", 0.9383, 0.9351, 0.7119], ["O", "1a", -0.0005, 0.1666, 0.4593], ["O", "1a", 0.0208, 0.1574, 0.7578], ["O", "1a", 0.166, 0.5342, 0.4439], ["O", "1a", 0.1789, 0.5134, 0.7618], ["O", "1a", 0.1868, 0.5091, 0.1106], ["O", "1a", 0.2348, 0.9293, 0.6006], ["O", "1a", 0.2587, 0.9185, 0.9708], ["O", "1a", 0.2597, 0.9014, 0.2765], ["O", "1a", 0.4102, 0.2851, 0.951], ["O", "1a", 0.4329, 0.2681, 0.2515], ["O", "1a", 0.4471, 0.2487, 0.6185], ["O", "1a", 0.4869, 0.6768, 0.1087], ["O", "1a", 0.4991, 0.6673, 0.4724], ["O", "1a", 0.5123, 0.6533, 0.7768], ["O", "1a", 0.664, 0.0354, 0.4426], ["O", "1a", 0.6887, 0.0144, 0.7465], ["O", "1a", 0.6892, 0.0058, 0.109], ["O", "1a", 0.7332, 0.428, 0.6064], ["O", "1a", 0.7498, 0.4254, 0.9676], ["O", "1a", 0.7723, 0.4036, 0.268], ["O", "1a", 0.924, 0.7683, 0.9415], ["O", "1a", 0.9247, 0.7641, 0.2523], ["O", "1a", 0.9421, 0.7454, 0.6175], ["O", "1a", 0.9836, 0.1968, 0.0956]], "relaxed_in": "r²SCAN+U (U = 2.5 eV on Fe and 1.4 eV on Ti)", "starting_structure": "a calculated one from the Materials Project"}, "ground_state": {"method": "r²SCAN+U", "program": "dft", "energy_above_hull_meV_per_atom": 9}, "notes_on_the_results": {"notes": ["By their coarse meshes of k-points, the list's energies can be several meV off.", "The magnetic order is undecided, since the lowest states are too close to rank with confidence. One of them has opposed spins and no net moment, and the values are for another. Spins are opposed in all of the Fe1–Fe7 pairs at 2.94 Å and in none of the Fe2–Fe3 pairs at 2.94 Å.", "No state is clearly lower than this one, of those found from 51 collinear starts. The list's distances and energies, per Fe, are from rougher runs with fewer k-points, on the structure relaxed from parallel spins. With the two compared states relaxed and with the full k-points, this state lies 32 meV per Fe below parallel spins. The gap depends on the order: in r²SCAN+U and on the same k-points, another state, with opposed spins and no net moment, has a gap that is 0.05 eV wider. The list leaves out further states, from −30 up.", "The electrons with a U may settle in several states, and this is the lowest that a search found in this cell."]}}